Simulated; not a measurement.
{"formula": "Sr3MnTi2O9", "space_group": "P-3m1", "property": "band gap and magnetic moments under pressure", "method": {"name": "r²SCAN+U (U = 1.7 eV on Mn and 1.4 eV on Ti), from cells of slightly less and more volume with the shape and atoms relaxed, at 0 K", "program": "dft", "known_error": "In our tests of r²SCAN on nine mostly stiff crystals without moments, the gap's dE/d ln V was on average 1.0 eV from the measured one and its dE/dP 7 meV per GPa, though a soft crystal's error per GPa can be many times that, and those tests say nothing of a magnet's slopes."}, "notes": ["The remaining notes are on the crystal's structure and ground state.", "In our tests on oxides, the gap in r²SCAN with a U missed measured ones by 0.5 eV on average, and was about as often too wide as too narrow.", "r²SCAN+U can choose the wrong magnetic order, or give one to a crystal that really has none."], "caution": "The crystal's structure or ground state is in some doubt; see the notes after the results.", "values": {"gap_slope_with_pressure_meV_per_GPa": 38.1, "gap_slope_with_log_volume_eV": -7.18, "least_direct_gap_slope_with_log_volume_eV": -7.14, "log_moment_slope_with_log_volume": 0.49, "hydrostatic_bulk_modulus_GPa": 188}, "structure": {"cell": {"a": 5.473, "c": 6.705}, "sites": [["Sr", "1a", 0, 0, 0], ["Sr", "2d", "1/3", "2/3", 0.3359], ["Mn", "1b", 0, 0, 0.5], ["Ti", "2d", "1/3", "2/3", 0.8301], ["O", "3e", 0.5, 0, 0], ["O", "6i", 0.1639, 0.8361, 0.6634]], "relaxed_in": "r²SCAN+U (U = 1.7 eV on Mn and 1.4 eV on Ti)", "starting_structure": "a calculated one from the Alexandria database"}, "ground_state": {"method": "r²SCAN+U", "program": "dft", "energy_above_hull_meV_per_atom": 0, "band_gap_eV": 2.23, "magnetic_order": "antiferromagnetic"}, "notes_on_the_results": {"notes": ["With 2% less and more volume (steps of 0.02 in ln V), and the shape and atoms relaxed, in the same magnetic order, the pressure changes by +3.94 and −3.60 GPa, which is a bulk modulus of 188 GPa. Each 1% of volume changes a by 0.33% and c by 0.33%.", "The r²SCAN+U gap changes by +145 meV when squeezed and by −142 meV when stretched, so dE/d ln V is −7.18 eV and dE/dP is 38.1 meV per GPa.", "The least direct gap changes by +144 meV when squeezed and by −141 meV when stretched, so its dE/d ln V is −7.14 eV and its dE/dP is 37.9 meV per GPa.", "The integral of the spin density's size, which is 0.23 μB per atom, changes by −0.93% when squeezed and by +1.03% when stretched, so d ln m/d ln V is 0.49.", "The remaining notes are on the crystal's structure and ground state.", "A non-collinear magnetic order, of which none was calculated, is likely to be lower."]}, "run_times": {"this_property": ["r²SCAN+U relaxation in a fixed cell, 7 runs (30 atoms, 120 k-points, spin-polarised): from 32 s (1 step) to 67 s (5 steps) on 16 vCPUs (AMD EPYC), summing to 5.6 min.", "r²SCAN+U single point with band energies, 3 runs (30 atoms, 120 k-points, bands at 55 k-points, spin-polarised): 39 to 44 s each on 16 vCPUs (AMD EPYC), summing to 2.1 min.", "Together these used 2.0 vCPU-hours."]}}